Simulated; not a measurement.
{"formula": "Mg3Al2Si3O12", "space_group": "Ia-3d", "property": "the elastic constants, and the bulk, shear and Young's moduli", "method": {"name": "small strains, starting from the crystal as relaxed in revPBE+D3", "program": "our DFT code", "run_in": "revPBE+D3", "as_run": ["Our DFT code strained the relaxed crystal, in revPBE+D3."], "in_general": "The cell is strained slightly along each independent direction, its atoms are relaxed, and the elastic constants are read from the stresses, in the ground state's own method and magnetic order. The moduli are Hill's means for a dense polycrystal at 0 K. They say how a perfect crystal gives at first, and nothing of when it yields or breaks. Our DFT code, VASP or ABINIT gives the forces and stresses, and our own scripts fit the constants to them. Outside our DFT code they also relax the atoms, and they correct VASP's stress for its cutoff."}, "notes": ["Our DFT code strained the relaxed crystal, in revPBE+D3."], "values": {"bulk_modulus_in_GPa": 166, "shear_modulus_in_GPa": 91, "Young's_modulus_in_GPa": 232}, "structure": {"cell": {"a": 11.469}, "sites": [["Mg", "24c", 0.125, 0, 0.25], ["Al", "16a", 0, 0, 0], ["Si", "24d", 0.375, 0, 0.25], ["O", "96h", 0.0327, 0.5519, 0.3468]], "relaxed_in": "revPBE+D3", "starting_structure": "a measured one from the Crystallography Open Database"}, "notes_on_the_results": {"notes": ["Elastic constants in GPa (atoms relaxed under strains of about 1%): C₁₁ = 288, C₁₂ = 105, C₄₄ = 91.4.", "A polycrystal, by Hill's mean: bulk modulus 166 GPa, shear modulus 91.4 GPa, Young's modulus 232 GPa, Poisson's ratio 0.27."]}, "run_times": {"this_calculation": ["Our DFT code, revPBE+D3 relaxation in a fixed cell for the elastic constants, 3 runs (80 atoms, 3×3×3 k-mesh): from 7 s (1 step) to 60 s (5 steps) on 16 vCPUs, summing to 1.7 min."]}}